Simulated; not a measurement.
{"formula": "Zr4AuGaN2", "space_group": "P-6m2", "property": "plasma frequency and Fermi velocity", "method": {"name": "r²SCAN", "program": "The DFT code and BoltzTraP2 26.3.1", "known_error": "In our tests on 28 metals, its plasma frequencies missed the measured ones by 13% in the median and were mostly too high, most of all in the magnets Fe and FeSn, at 1.7 and 2.6 times the measured."}, "notes": ["BoltzTraP2 interpolated the bands from 882 irreducible k-points. The sums over the Fermi surface are at 300 K, without spin–orbit coupling. The plasma frequency is Drude's, unscreened. All electrons are taken to have one mean free path λ, which isn't calculated. Correlations that make electrons heavier are left out."], "structure": {"cell": {"a": 3.287, "c": 13.953}, "sites": [["Zr", "2g", 0, 0, 0.3405], ["Zr", "2h", "1/3", "2/3", 0.1608], ["Au", "1a", 0, 0, 0], ["Ga", "1d", "1/3", "2/3", 0.5], ["N", "2i", "2/3", "1/3", 0.2497]], "relaxed_in": "r²SCAN", "starting_structure": "a calculated one from the Open Quantum Materials Database"}, "values": {"plasma_frequency_eV": 3.52, "rms_fermi_velocity_1e5_m_per_s": 4.48, "resistivity_times_mean_free_path_1e-16_ohm_m2": 18.9, "lowest_plasma_frequency_eV": 2.14, "highest_plasma_frequency_eV": 4.03, "resistivity_times_mean_free_path_along_best_axis_1e-16_ohm_m2": 14.9, "resistivity_times_mean_free_path_along_worst_axis_1e-16_ohm_m2": 41.3}, "ground_state": {"method": "r²SCAN", "program": "dft", "energy_above_hull_meV_per_atom": 93, "magnetic_order": "none"}, "notes_on_the_results": {"notes": ["The plasma frequency is 4.03 eV in the ab plane and 2.14 along c, with a root mean square of 3.52. On their own k-mesh, these sums have 0.39 states per eV and atom at the Fermi level.", "The resistivity times λ is 14.9 × 10⁻¹⁶ Ω m² in the ab plane and 41.3 along c, with a harmonic mean of 18.9."]}, "run_times": {"this_property": ["r²SCAN single point with band energies, 2 runs (8 atoms, 432 k-points): 14 s (bands at 132 k-points) and 15 s (bands at 72 k-points) on 4 vCPUs (AMD EPYC).", "r²SCAN single point with band energies, 5 runs (8 atoms, 432 k-points): from 10 s to 18 s (both of those: bands at 320 k-points) on 16 vCPUs, summing to 72 s.", "BoltzTraP2, band interpolation and Boltzmann transport, 4 runs (8 atoms, 5 bands): from 4 s (72 irreducible k-points) to 11 s (882 irreducible k-points) on 4 vCPUs (AMD EPYC), summing to 26 s.", "Together these used 23 vCPU-minutes."]}}